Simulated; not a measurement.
{"formula": "CePuAl4", "space_group": "F-43m", "property": "relaxed structure and formation energy", "method": {"name": "r²SCAN", "program": "dft", "known_error": "On compounds of Pa to Cm in our tests, with or without rVV10, it missed over 50 measured formation enthalpies by 0.07 to 0.08 eV per atom and 147 volumes by 2.2% on average."}, "notes": ["A learned potential took the relaxation's first steps, and DFT finished it. No distortion of lower symmetry was looked for, except any that an order of spins or orbitals brings, so the crystal may be unstable against one.", "The values with spin–orbit coupling rest on a further run, with no atom moved and the spins started along c. All the others leave it out. With Pa to Cm we haven't tested the coupling's effect on the formation energy against measurement, and it can differ much between functionals and between programs.", "The hull is built from a list of measured and predicted phases of these elements, in the same method. Most of those were relaxed by a learned potential and then loosely by DFT, which in a few left the potential's cell as it was.", "In our tests the cohesive energies of Th to Cm missed by up to 1 eV per atom.", "The density takes Pu's mass number as 244.", "The states at the Fermi level are averaged over about 0.1 eV.", "Our list of phases has no other structure of this formula, so none was compared.", "r²SCAN leaves the 4f electron of trivalent Ce at the Fermi level, which can make an insulator a metal. A partly filled 4f shell has several states in r²SCAN, and a calculation can end in one that is up to 0.1 eV per atom above the lowest.", "A partly filled 5f shell has several states in r²SCAN, and a calculation can end in one that is up to 0.1 eV per atom above the lowest, with another gap and another ranking of the magnetic orders. In our tests, r²SCAN's volumes for metals with moments on plutonium ran from 6% too small to 10% too large.", "The moments on plutonium are the spins alone, without the orbital moment, which opposes the spin and is usually as large or larger. The real moments on plutonium, and their order, may be quite different, and in many such metals they vanish. With five 5f electrons plutonium's real moment is about 1 μB at most, and with six it is zero, so a larger spin here doesn't mean a larger real moment.", "Plutonium has no stable isotope, so this crystal is radioactive.", "DFT can miss strong correlation in the 5f bands of plutonium, so the real states at the Fermi level may be quite different.", "r²SCAN can give a metal moments that are too large, or that the real one lacks, and can choose the wrong order.", "The moment on Ce is the spin alone, without the orbital moment, which opposes the spin and is usually larger."], "caution": "Some of these results are doubtful; see the notes after them.", "values": {"formation_energy_eV_per_atom": -0.502, "energy_above_hull_meV_per_atom": 0, "cohesive_energy_eV_per_atom": 4.1, "band_gap_eV": 0.0, "states_at_fermi_level_per_eV_per_atom": 0.7, "unenhanced_sommerfeld_coefficient_mJ_per_K2_per_mol_of_atoms": 1.66, "density_g_per_cm3": 6.67, "volume_Å3_per_atom": 20.4, "magnetic_order": "ferromagnetic", "kind_of_order_is_decided_in_this_method": false, "net_moment_μB_per_formula_unit": 6.93, "formation_energy_with_spin_orbit_eV_per_atom": -0.498, "band_gap_with_spin_orbit_eV": 0.0, "states_at_fermi_level_with_spin_orbit_per_eV_per_atom": 0.91, "dimensions_of_bonding": 3, "is_polar": false, "nearest_neighbours_Å": {"Al–Al": 2.78, "Ce–Al": 3.27, "Pu–Al": 3.27}, "neighbours": {"Ce": "12 Al at 3.27 Å and 4 Pu at 3.41 Å", "Pu": "12 Al at 3.27 Å and 4 Ce at 3.41 Å", "Al": "6 Al (3 at 2.78 and 3 at 2.79 Å), 3 Pu at 3.27 Å and 3 Ce at 3.27 Å [icosahedron]"}, "lowest_mixture_of_other_formulas": [{"formula": "CeAl2", "space_group": "Fd-3m", "share_of_atoms": 0.5, "formation_energy_eV_per_atom": -0.521, "structure_is_from": "the Materials Project"}, {"formula": "PuAl2", "space_group": "Fd-3m", "share_of_atoms": 0.5, "formation_energy_eV_per_atom": -0.478, "structure_is_from": "the Materials Project"}], "energy_above_that_mixture_meV_per_atom": -2}, "structure": {"cell": {"a": 7.882}, "sites": [["Ce", "4a", 0, 0, 0], ["Pu", "4c", 0.25, 0.25, 0.25], ["Al", "16e", 0.6249, 0.6249, 0.6249]], "relaxed_in": "r²SCAN", "before_relaxation": {"source": "a calculated one from the Alexandria database", "space_group": "F-43m", "cell": {"a": 7.86}, "sites": [["Ce", "4a", 0, 0, 0], ["Pu", "4c", 0.25, 0.25, 0.25], ["Al", "16e", 0.6247, 0.6247, 0.6247]]}}, "notes_on_the_results": {"notes": ["The formation energy is relative to fcc Ce, distorted δ-Pu (not its usual form, antiferromagnetic in r²SCAN, unlike the real metal) and fcc Al.", "The relaxed crystal is itself among the listed phases, one from Alexandria.", "The magnetic order is undecided, since an order that lay near or below parallel spins in rougher runs has no final run on this structure.", "A distortion to a lower symmetry strains the crystal by up to 0.9% and shifts atoms by up to 0.06 Å, which is averaged out in the structure that is given.", "Spin–orbit coupling's change in the states at the Fermi level is so large that it may come from a sharp peak in the density of states, and is then unreliable."]}, "run_times": {"relaxation_and_ground_state": ["The learned potential PET-OMat, first guess at the structure, which DFT may not use (6 atoms): 6 s on 4 vCPUs (AMD EPYC).", "r²SCAN single point, 8 runs (6 atoms, spin-polarised): from 13 s (4×4×4 k-mesh) to 2.9 min (9×9×9 k-mesh) on 4 vCPUs, summing to 6.5 min.", "r²SCAN single point, 7 runs (spin-polarised): from 32 s (12 atoms, 256 k-points, light settings) to 7.2 min (12 atoms, 512 k-points) on 16 vCPUs (Intel Xeon), summing to 20 min.", "r²SCAN relaxation (6 atoms, 7×7×7 k-mesh, spin-polarised, 5 steps): 51 s on 4 vCPUs (AMD EPYC).", "r²SCAN relaxation, 5 runs (12 atoms, spin-polarised): from 3.4 min (512 k-points, 4 steps) to 20 min (196 k-points, 11 steps) on 16 vCPUs (Intel Xeon), summing to 49 min.", "r²SCAN relaxation, with its SCF unconverged, 3 runs (12 atoms, spin-polarised): from 89 s (150 k-points) to 5.8 min (512 k-points) on 16 vCPUs (Intel Xeon), summing to 9.6 min.", "r²SCAN single point with band energies (6 atoms, 9×9×9 k-mesh, bands at 189 k-points, spin-polarised): 38 s on 16 vCPUs (Intel Xeon).", "r²SCAN single point with density of states (6 atoms, 243 k-points, 1,944-point k-mesh for the density of states, spin-polarised): 36 s on 16 vCPUs (Intel Xeon).", "r²SCAN+SOC single point with density of states (6 atoms, 243 k-points, 1,944-point k-mesh for the density of states): 5.7 min on 16 vCPUs (Intel Xeon).", "Together these used 23 vCPU-hours."]}}